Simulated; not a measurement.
{"material": "amorphous Y₀.₇Zr₀.₃O₁.₆₅ on Si", "family": "amorphous insulators on silicon, germanium and other cubic channels", "design": {"channel": "Si", "host": "Y", "guest": "Zr", "share": 0.3, "nitrogen": 0}, "what": "band alignment of amorphous Y₀.₇Zr₀.₃O₁.₆₅ and Si(001), as the mean of 10 stacks", "method": "A stack is periodic, with two abrupt interfaces on Si(001), and has no native oxide, interlayer, hydrogen or fixed charge. The insulator has just enough extra anions to take the electrons of the faces' cut bonds. The insulator was melted and quenched between the faces by the learned potential PET-MAD, with every mass set to 25 u, under restraints that keep the channel whole, its back bonds free of anions, the anions apart and the film unpolarised. Then r²SCAN relaxed it for up to about eight steps at one k-point, with the channel's inner planes held, and lined up the two sides by the potentials at their atoms. The insulator's edges are medians over 6 cells of the glass alone, which PET-MAD quenched and r²SCAN relaxed. They are from PBE0 with 1/ε∞ of exact exchange, in one snapshot of PET-MAD's zero-point and 300 K vibrations. The channel's edges are HSE06's at r²SCAN's lattice, with the valence edge raised as spin–orbit coupling raises r²SCAN's. The code is our DFT code, but for the channel's lattice and spin–orbit shift and the glass's ε∞, which are VASP's. The optical permittivity is from r²SCAN in VASP.", "check_against_measurements": {"summary": "This method failed its check, against internal photoemission from one group on 12 channels and photoemission from seven groups on silicon. Between channels, a change in the insulator's conduction edge over the channel's valence edge was 0.68 eV off (root mean square), where 0.5 was allowed and predicting no change gives 0.70. A change of insulator was 0.69 eV off for electrons, against 0.64, and 0.87 for holes, against 0.92. Without silica, both were about twice as far off as predicting no change. Against internal photoemission, the conduction edges of insulators other than silica lay 0.5 eV too low on silicon, on average, and 0.5 eV too high on germanium. Barriers for holes were 0.7 eV too high on average, and Al₂O₃'s and HfO₂'s on silicon 0.9 to 2.3 eV too high. Nine of the alloy channels weren't compared, SiGe among them. The channel's gap, which the barrier for electrons subtracts, is unchecked, as are the density, the permittivity and the bonds.", "properties": {}}, "caveats": ["The potential feels no long-range field, and it sets where the ions near the interface end up, and so the interface's dipole. Melting eight pairs again in r²SCAN moved their mean barriers by up to 0.7 eV, and the standard errors leave that out.", "A stack has a gap if r²SCAN gives it over 0.3 eV at its one k-point. The others are averaged in, and the mean is unsound if they are the majority.", "By our own rule, a cell is partly crystallised if its cations' strongest Bragg peak is over half a perfect crystal's. Glassy ones have 0.15 to 0.4 of it, and some lie between.", "The hybrid's gaps of these glasses can miss those of real films by about 2 eV either way. Silica's is 9.9 eV against a measured 8.9 (Afanas'ev and Stesmans, 2000)."], "against_photoemission": "This very pair wasn't compared. In the check's Y₂O₃ on Si, the insulator's conduction edge over the channel's valence edge is 0.13 eV below the median of 2 series of measurements (whose values span 0.4 eV), and the barrier for holes is 0.14 eV below the median of 2 series of measurements (whose values span 0.8 eV). This design may miss by another amount.", "percent_of_stacks_with_a_gap": 100.0, "channel_gap_ev": 1.117, "values": {"electron_barrier_ev": 1.788, "hole_barrier_ev": 3.127, "insulator_gap_ev": 6.032, "density_g_cm3": 5.085, "optical_permittivity": 3.978}, "standard_errors_of_sampling": {"electron_barrier_ev": 0.091, "hole_barrier_ev": 0.088, "insulator_gap_ev": 0.048, "density_g_cm3": 0.031, "optical_permittivity": 0.028}, "standard_deviation_between_stacks_ev": 0.271, "with_the_glass_edges_from": {"r2scan": {"electron_barrier_ev": 1.252, "hole_barrier_ev": 2.054}, "hse06": {"electron_barrier_ev": 1.559, "hole_barrier_ev": 2.78}, "dielectric_dependent_pbe0_at_rest": {"electron_barrier_ev": 1.923, "hole_barrier_ev": 3.189}}, "partly_crystallised_but_counted_with_the_rest": {"stacks": "1 of 10", "cells_of_the_glass": "0 of 6"}, "definitions": "The barrier for holes is the channel's valence edge less the insulator's, and that for electrons is the insulator's conduction edge less the channel's. By our own rule, the glass's valence edge passes over one filled level for every 20 anions, which in oxides usually puts it 0.2 to 0.7 eV under the highest, and with nitrogen can put it further. Its conduction edge passes over up to as many empty levels that are spread over fewer than ten atoms.", "run_times": ["r²SCAN and HSE06 on the channel's crystal in our DFT code (8 atoms): 26 s on 16 vCPUs (Intel Xeon).", "melt, quench and vibrations of the glass with PET-MAD, 6 runs (98 atoms): 1,967 to 2,085 s each on 4 vCPUs (AMD EPYC).", "r²SCAN relaxation of the glass in our DFT code, 6 runs (98 atoms): 103 to 769 s each on 16 vCPUs (AMD EPYC, Intel Xeon).", "levels of the glass in our DFT code, once with HSE06 and twice with dielectric-dependent PBE0, 6 runs (98 atoms): 238 to 758 s each on 16 vCPUs (AMD EPYC, Intel Xeon).", "melt and quench of the insulator on the channel with PET-MAD, 10 runs (210 atoms): 757 to 1,905 s each on 16 vCPUs (AMD EPYC, Intel Xeon).", "r²SCAN relaxation of the stack in our DFT code, 10 runs (210 atoms): 91 to 333 s each on 16 vCPUs (AMD EPYC, Intel Xeon)."]}